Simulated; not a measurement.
{"formula": "Mg6IrAg3", "space_group": "P2_1/m", "property": "orbital make-up of the electronic states", "method": {"name": "r²SCAN, with Löwdin's projections of the states", "program": "our DFT code", "known_error": "In our tests on 61 crystals, our DFT code and VASP agreed within 0.05 eV on a centre and 1 point on a share nine times in ten, but another choice of orbitals often changes a share by 10 to 60% of itself, and typically moves a centre by 0.1 eV, or by 0.3 for an early metal's d and 0.7 for a metal's p."}, "notes": ["Our DFT code projects the states on free atoms' orbitals, made orthogonal by Löwdin's method, and our own script averages over energy, so counts and shares are approximate.", "A shell's centre is the mean energy of the middle 80% of its filled states, over all its element's atoms, and its marks are the means around their 10% and 90% points. Its count includes its share of the bonds, so a formally empty shell has one too.", "Energies are from the Fermi level, and states are counted down to −12 eV. A shell may have gaps between its marks, so its centre is a mean and needn't be a level. Weight in a distant band can pull a mark far out, and the centre too.", "Densities of states are of both spins, and are converged to about 5%, except beside narrow peaks and in dips. Those at the Fermi level are averaged over about 0.1 eV, so beside a steep edge they take in its tail.", "These states are calculated without spin–orbit coupling, which would split Ir 5d."], "caution": "Some of these results are doubtful; see the notes after them.", "values": {"filled_shells": {"Ir 5d": {"electrons_per_atom": 8.8, "centre_eV": -2.19, "lower_mark_eV": -3.4, "upper_mark_eV": -1.1}, "Ag 4d": {"electrons_per_atom": 9.9, "centre_eV": -5.39, "lower_mark_eV": -6.0, "upper_mark_eV": -4.7}}, "states_at_the_fermi_level_per_eV_per_atom": 0.29, "mean_states_per_eV_per_atom_in_ranges_from_the_fermi_level": {"−1.5 to 0 eV": 0.37, "−0.3 to 0 eV": 0.32, "0 to 0.3 eV": 0.3, "0 to 1.5 eV": 0.27}, "shares_at_the_fermi_level_percent": {"Ir 5d": 14, "Ag 4d": 3, "the rest": 84}, "states_at_the_fermi_level_per_eV_per_atom_of_its_element": {"Ir 5d": 0.4, "Ag 4d": 0.026}}, "structure": {"cell": {"a": 8.081, "b": 4.611, "c": 9.915, "beta": 105.59}, "sites": [["Mg", "2e", 0.0403, 0.25, 0.4015], ["Mg", "2e", 0.2771, 0.25, 0.995], ["Mg", "2e", 0.3571, 0.25, 0.2906], ["Mg", "2e", 0.4363, 0.25, 0.6065], ["Mg", "2e", 0.641, 0.25, 0.1743], ["Mg", "2e", 0.8545, 0.25, 0.8124], ["Ir", "2e", 0.5564, 0.25, 0.8843], ["Ag", "2e", 0.1495, 0.25, 0.7051], ["Ag", "2e", 0.7454, 0.25, 0.5073], ["Ag", "2e", 0.9506, 0.25, 0.1007]], "relaxed_in": "r²SCAN", "starting_structure": "a calculated one from the Alexandria database"}, "ground_state": {"method": "r²SCAN", "program": "our DFT code", "energy_above_hull_meV_per_atom": 46, "magnetic_order": "none"}, "notes_on_the_results": {"notes": ["Within 1.5 eV of the Fermi level the density of states, per eV and atom and averaged over about 0.1 eV, is highest (0.59) at the lower end of that range. Within 1.5 eV of the Fermi level it is lowest (0.24) at +1.25 eV.", "The rest of the states lies in shells that aren't named, such as most elements' outer s, or in no orbital, as between the atoms. At the Fermi level it is so large that the named shells are a poor description. Most metals' empty p shells aren't projected on, so their neighbours' counts and shares take in part of that weight."]}, "run_times": {"this_property": ["Our DFT code, r²SCAN single point with density of states (20 atoms, 160 k-points, 882-point k-mesh for the density of states): 87 s on 16 vCPUs (Intel Xeon)."]}}